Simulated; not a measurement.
{"material": "amorphous Ge₂₃Sb₁₁Se₅₃S₁₃", "family": "infrared chalcogenide glasses", "design": {"base": "Se", "second": "Sb", "second_percent": 11, "third": "Ge", "third_percent": 23, "fourth": "S", "fourth_percent": 13}, "nominal_atomic_percent": {"Ge": 23.0, "S": 13.0, "Sb": 11.0, "Se": 53.0}, "method": "One cell of this glass, which learned potentials quenched from the melt and DFT then relaxed. One cell's values scatter about the glass's. The melts were cooled under a load, which was chosen to bring six trial glasses near their measured densities. So fast a quench leaves more disorder than a real glass has, and the composition may really crystallise or unmix. VASP then calculated the cells in r²SCAN+rVV10 at one k-point, without spin. A cell counts as relaxed if no force is over 0.15 eV/Å. A learned potential proposes how the ions follow a strain or a field, and directions in which it slides are pinned. That can leave one cell's modulus a fifth too high. The moduli are Voigt's averages, an upper bound. Neighbours are counted within 0.4 Å of the sum of their covalent radii but not across four-membered rings, and their means are over the atoms. The mean bond length averages each kind of bond's median. The formation energy is from the elements' crystals and molecules, whose runs had their own cutoff and k-meshes, with no correction. The electrons' responses are plain r²SCAN's. The spectrum is of independent electrons on a finer mesh, with the empty bands raised by HSE06's shift. Tauc's line is fitted where α is 100,000 to 400,000 per cm. The index is at 1550 nm, from that spectrum alone. The index leaves out the defects' absorption, below the Tauc gap or under 0.25 eV in r²SCAN. A nearly gapless cell's index can be a fifth from the others'.", "check_against_measurements": {"summary": "Against measurements on chalcogenide films and glasses, this method's mean error, and its root-mean-square error in a change, were: density 3% low and 4% (32 cases, and 1 with no value); Young's modulus 14% low and 20% (32 cases); index 7% high and 11% (18 cases); dielectric constant κ 4% high and 24% (8 cases, and 2 with no value); Tauc gap 22% low and 29% (27 cases). Over amorphous materials of all sorts, they were 1% high and 2% for 50 bond lengths, and 1% high and 13% for 53 coordination numbers. Between like materials the Tauc gap did no better than predicting no change. There were too few cases to judge dielectric constant κ. No formation energy or thermal conductivity was compared.", "properties": {"density": {"bar": "met", "least_change_taken_as_resolved": "10%"}, "Young's modulus": {"bar": "missed, with an error in a change of 20%, against a bar of 13% and 44% for predicting no change", "least_change_taken_as_resolved": "22%"}, "refractive index": {"bar": "missed, with an error in a change of 11%, against a bar of 3.5% and 22% for predicting no change", "least_change_taken_as_resolved": "13%"}, "mean bond length": {"bar": "missed, with an error in a change of 2.7% among films, against a bar of 2% and 22% for predicting no change", "least_change_taken_as_resolved": "4%"}, "mean coordination number": {"bar": "missed, with an error in a change of 13% (15% among films), against a bar of 10% and 69% for predicting no change", "least_change_taken_as_resolved": "17%"}}, "failed": {"Tauc gap, between like materials": "an error in a change of 29%, against a bar of 9% and 24% for predicting no change"}}, "atoms_in_the_cell": {"Ge": 23, "S": 13, "Sb": 12, "Se": 54}, "density_g_per_cm3": 4.318, "youngs_modulus_gpa": 19.754, "mean_coordination": 2.608, "mean_bond_length_angstrom": 2.428, "formation_energy_ev_per_atom": -0.216, "bulk_modulus_gpa": 14.604, "shear_modulus_gpa": 7.749, "failures": [], "structure_from_the_learned_potential": {"cubic_cell_side_angstrom": 14.38, "positions_angstrom": {"Ge": [[2.761, 8.53, 1.247], [1.307, 3.838, 13.28], [7.048, 1.589, 3.157], [2.067, 6.755, 8.396], [8.803, 2.092, 5.666], [3.8, 0.204, 8.977], [13.117, 13.027, 8.813], [9.989, 10.458, 12.406], [5.625, 6.531, 9.52], [12.222, 11.8, 1.033], [10.818, 4.119, 8.22], [10.274, 10.532, 3.835], [12.858, 7.313, 7.906], [1.452, 12.885, 6.738], [4.736, 11.798, 7.097], [7.777, 2.002, 14.021], [1.188, 1.393, 1.503], [14.29, 4.146, 6.975], [13.94, 12.721, 12.267], [10.549, 6.634, 2.427], [7.743, 8.121, 4.216], [4.811, 8.067, 6.501], [7.192, 13.967, 7.967]], "S": [[3.992, 12.366, 9.133], [0.026, 2.609, 5.44], [3.344, 10.626, 1.591], [10.389, 8.716, 11.193], [12.266, 9.309, 7.211], [7.885, 10.856, 12.854], [0.545, 11.741, 8.461], [11.711, 4.889, 3.028], [3.471, 7.068, 10.125], [0.148, 7.346, 9.418], [6.109, 13.234, 6.144], [8.899, 7.639, 6.038], [9.201, 3.654, 13.485]], "Sb": [[13.718, 8.526, 1.326], [10.579, 2.519, 11.765], [5.133, 7.1, 13.015], [7.672, 13.388, 12.298], [5.527, 10.591, 0.377], [1.688, 10.121, 11.731], [12.011, 4.267, 0.318], [9.782, 9.397, 7.59], [8.592, 6.66, 11.486], [3.472, 3.456, 10.814], [0.273, 3.982, 3.349], [4.404, 0.446, 0.846]], "Se": [[10.815, 12.25, 9.18], [10.143, 4.04, 5.951], [9.945, 11.447, 5.994], [6.469, 1.615, 12.155], [12.639, 13.687, 14.075], [2.985, 11.538, 5.53], [4.651, 9.684, 12.506], [9.361, 1.267, 3.492], [5.785, 13.979, 2.846], [10.698, 12.633, 11.491], [1.35, 8.258, 13.664], [13.438, 10.543, 11.559], [6.511, 2.578, 5.252], [8.256, 6.227, 2.891], [0.146, 5.195, 0.459], [5.852, 1.404, 8.743], [5.581, 5.957, 7.241], [12.883, 0.054, 6.874], [11.073, 9.959, 0.131], [1.852, 12.434, 12.825], [12.952, 3.196, 8.703], [8.832, 14.362, 0.197], [2.341, 0.679, 7.157], [13.643, 0.074, 10.641], [13.997, 13.147, 5.27], [7.133, 8.276, 10.037], [0.792, 1.551, 13.544], [8.137, 10.087, 2.964], [12.201, 4.47, 11.959], [2.21, 13.683, 1.827], [2.599, 3.022, 2.449], [14.273, 10.988, 1.846], [2.441, 8.284, 6.636], [9.297, 0.441, 7.285], [1.306, 7.848, 2.965], [7.574, 7.287, 13.802], [10.982, 12.596, 2.884], [9.178, 3.283, 9.667], [5.34, 8.06, 4.207], [5.958, 9.819, 7.627], [13.433, 6.115, 5.967], [2.941, 0.862, 11.066], [2.169, 4.485, 7.684], [0.951, 4.186, 11.002], [10.886, 6.428, 8.884], [13.445, 1.849, 2.419], [5.123, 12.88, 13.478], [7.561, 12.254, 9.465], [10.954, 6.658, 0.078], [6.59, 3.112, 1.416], [6.42, 4.83, 10.88], [4.612, 7.083, 1.194], [11.657, 8.506, 3.615], [3.677, 3.949, 13.379]]}}, "structure_relaxed_by_dft": {"cubic_cell_side_angstrom": 14.43, "positions_angstrom": {"Ge": [[2.798, 8.561, 1.235], [1.282, 3.763, 13.299], [7.067, 1.547, 3.169], [2.101, 6.714, 8.538], [8.84, 2.141, 5.677], [3.775, 0.215, 8.974], [13.237, 13.035, 8.791], [10.014, 10.633, 12.405], [5.632, 6.381, 9.749], [12.217, 11.751, 0.957], [10.844, 4.183, 8.177], [10.292, 10.509, 3.785], [12.946, 7.343, 7.935], [1.498, 12.881, 6.699], [4.81, 11.799, 7.169], [7.774, 2.055, 14.02], [1.142, 1.39, 1.516], [14.313, 4.143, 7.008], [13.963, 12.706, 12.279], [10.572, 6.642, 2.365], [7.768, 8.08, 4.257], [4.907, 8.017, 6.684], [7.195, 14.229, 8.126]], "S": [[4.067, 12.429, 9.182], [14.426, 2.628, 5.437], [3.29, 10.685, 1.648], [10.337, 8.911, 11.085], [12.372, 9.334, 7.188], [7.869, 11.076, 12.903], [0.605, 11.73, 8.436], [11.777, 4.91, 2.962], [3.459, 6.872, 10.338], [0.156, 7.333, 9.494], [6.38, 13.147, 6.341], [9.016, 7.605, 6.026], [9.125, 3.727, 13.468]], "Sb": [[13.797, 8.475, 1.214], [10.419, 2.59, 11.66], [5.381, 7.367, 13.027], [7.349, 13.524, 12.453], [5.483, 10.625, 0.5], [1.679, 10.109, 11.736], [12.0, 4.181, 0.28], [9.889, 9.399, 7.547], [8.79, 6.901, 11.627], [3.43, 3.473, 10.82], [0.256, 4.005, 3.361], [4.307, 0.494, 1.023]], "Se": [[10.982, 12.203, 9.168], [10.243, 4.048, 5.885], [10.075, 11.45, 5.943], [6.619, 1.619, 12.005], [12.632, 13.662, 14.078], [3.109, 11.554, 5.536], [4.635, 9.878, 12.603], [9.374, 1.205, 3.523], [5.766, 13.999, 2.926], [10.851, 12.684, 11.466], [1.436, 8.207, 13.691], [13.501, 10.524, 11.544], [6.553, 2.645, 5.205], [8.282, 6.221, 2.873], [0.063, 5.117, 0.393], [5.751, 1.567, 8.681], [5.645, 5.88, 7.446], [12.99, 0.026, 6.875], [11.032, 9.928, 0.029], [1.801, 12.383, 12.905], [12.942, 3.212, 8.726], [8.817, 14.409, 0.046], [2.4, 0.619, 7.088], [13.709, 0.024, 10.642], [14.067, 13.146, 5.252], [7.046, 8.233, 10.199], [0.875, 1.448, 13.594], [8.088, 10.089, 3.038], [12.184, 4.384, 11.962], [2.158, 13.728, 1.941], [2.583, 3.037, 2.409], [14.295, 10.949, 1.721], [2.563, 8.37, 6.915], [9.324, 0.525, 7.365], [1.31, 7.784, 2.888], [7.793, 7.858, 13.855], [10.984, 12.564, 2.802], [9.089, 3.542, 9.586], [5.358, 7.927, 4.372], [6.076, 9.836, 7.68], [13.456, 6.108, 5.999], [2.959, 0.854, 11.07], [2.157, 4.493, 7.676], [0.905, 4.083, 11.012], [10.952, 6.473, 8.897], [13.461, 1.872, 2.434], [4.963, 12.958, 13.621], [7.551, 12.687, 9.906], [10.98, 6.585, 0.012], [6.54, 3.049, 1.381], [6.467, 4.836, 11.28], [4.862, 7.406, 1.194], [11.685, 8.508, 3.535], [3.64, 4.05, 13.371]]}}, "run_times": ["melt and quench on a learned NEP in LAMMPS, and an anneal on PET-MAD-S 1.6, 6 runs (98 to 102 atoms): 1,105 to 1,168 s each on 4 vCPUs (AMD EPYC).", "r²SCAN+rVV10 relaxation in VASP, 6 runs (98 to 102 atoms): 427 to 1,796 s each on 16 vCPUs (AMD EPYC, Intel Xeon).", "r²SCAN response to a field in VASP, 4 runs (98 to 102 atoms): 1,009 to 3,804 s each on 16 vCPUs (AMD EPYC, Intel Xeon).", "r²SCAN+rVV10 force constants in VASP, 4 runs (98 to 102 atoms): 586 to 1,095 s each on 16 vCPUs (AMD EPYC).", "r²SCAN+rVV10 elastic constants in VASP, 6 runs (98 to 102 atoms): 1,017 to 1,761 s each on 16 vCPUs (AMD EPYC, Intel Xeon).", "HSE06 levels in VASP, 4 runs (98 to 102 atoms): 176 to 286 s each on 16 vCPUs (AMD EPYC, Intel Xeon).", "r²SCAN optical spectrum in VASP, 4 runs (98 to 102 atoms): 493 to 1,048 s each on 16 vCPUs (AMD EPYC, Intel Xeon)."]}